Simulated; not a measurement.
{"molecule": "Hf(NHtBu)(OMe)3", "what": "How (tert-butylamido)trimethoxohafnium ionises, takes up an electron and breaks into ions, in the gas", "formula": "C7H19HfNO3", "ligands": {"NHtBu": "tert-butylamido", "OMe": "methoxo"}, "about": "Each species is calculated as one molecule in vacuum, in its lowest form found. Molecules are chosen to fill series, and some have never been made.", "series": ["The ions of M(NHtBu)(OMe)3, in the gas", "The ions of Hf(OMe)3X, in the gas", "Ions by the loss of NHtBu from M(NHtBu)(OMe)3, in the gas", "Ions by the loss of X from Hf(OMe)3X, in the gas", "Ions by the loss of OMe from M(NHtBu)(OMe)3, in the gas", "Ions by the loss of OMe from Hf(OMe)3X, in the gas"], "method": {"program": "PySCF 2.15.1, with density fitting. Our own code converges most of its orbitals, by direct minimisation, moves the atoms, and does some of its sums in a faster order.", "structures": "Relaxed in ωB97X-D3(BJ) and def2-TZVP (def2-SVP on C and H past 12 atoms), with core potentials beyond Kr, and with diffuse s and p functions for an anion. Differences of its forces gave the harmonic vibrations. Hirshfeld's charges and spins rest on spherical, spin-restricted Hartree–Fock atoms in their ground configurations, with fractional fillings.", "search": "A neutral's shapes, conformers and spins were searched with the learned potential OrbMol-v2, and then with DFT. Each ion was relaxed in its likely spins, first in def2-SVP, from the neutral's structure, from forms that the potential proposed and, with up to 8 atoms, from stretched and bent ones. It's the lowest form that any start reached, even if its bonds changed. Other isomers weren't searched for, and may lie lower.", "energies": "Differences of single points on those structures, with all electrons and scalar relativity (X2C), in x2c-TZVPPall with diffuse s, p and d functions (on H, x2c-TZVPall with a diffuse s). Each electronic state is the lowest found in ωB97X-D3(BJ), and the other methods start from it. Open shells are unrestricted, and so is a singlet where that was found to lower it. The main method is ωB97M-V, whose VV10 term is added after convergence, and B2GP-PLYP is a double hybrid. Each species has the spin that is lowest in ωB97M-V, unless all three other functionals put another lower. PBE0, and r²SCAN more so, tend to spread a hole or an extra electron too widely, which makes such ions too stable. An anion counts only if it holds its electron, in ωB97M-V and at its own structure, since the energy of one that doesn't depends on the basis.", "shared_terms": "Every method's value includes the same spin–orbit shift, from two-component X2C with Boettger's screening, in a split-valence basis, with 30% exact and 70% non-collinear Slater exchange, whose spin part is scaled where a transition metal's spin would otherwise change. In tests that scaling itself lowered a state by up to 0.14 eV (2% of an ionisation energy), and which states had it isn't recorded. The shift can also miss much of a degenerate level's lowering, which matters most in small radicals of heavy metals. Adiabatic values and thresholds are for 0 K, with the same unscaled zero-point energies. Vertical ones have none. An affinity is positive where the anion lies below the neutral.", "neutrals_whose_search_was_refined_in_PBE0-D3(BJ)_in_dft": ["Hf(NHtBu)(OMe)3", "Hf(OMe)3", "NHtBu", "OCH3"]}, "checks_against_measurements": ["On 24 measured vertical ionisation energies of transition metals' compounds (d⁰ and d¹⁰ halides and oxides, metallocenes and two carbonyls), ωB97M-V is off by a mean of 0.22 eV (2.3%), which passes the limit of 5% that was set beforehand, as do its trends. It had no case like this one, so this counts as unchecked.", "On 23 measured adiabatic ionisation energies of transition metals' compounds (small oxides, carbonyls, Cp compounds and three monofluorides), ωB97M-V is off by a mean of 0.22 eV (2.9%), which passes the limit of 5% that was set beforehand, as do its trends. It had no case like this one, so this counts as unchecked.", "On 36 measured adiabatic electron affinities of transition metals' compounds (mostly oxides and carbonyls, with only two halides), ωB97M-V is off by a mean of 0.20 eV (9.8%), which passes the limit of 12% that was set beforehand, as do its trends. It had no case like this one, so this counts as unchecked.", "On 14 measured vertical detachment energies (two thirds of them of metal halides' closed-shell anions), ωB97M-V is off by a mean of 0.13 eV (2.7%), but that is too few to judge. It gave no value for 1 more. Its mean signed error is -2.0%, and its largest is 0.22 eV. Its differences between related molecules are 17% off, and 5 of the 5 that are clearly not zero have the right sign. The other methods' mean errors are PBE0-D3(BJ) 11.1% on 14, r²SCAN-D4 15.0% on 14, B2GP-PLYP-D3(BJ) 5.4% on 14, CCSD(T) 1.2% on 14.", "On 16 measured thresholds of dissociative ionisation (of halomethanes, three hydrides and three carbonyls), ωB97M-V is off by a mean of 0.25 eV (2.1%), which passes the limit of 3% that was set beforehand, as do its trends. It had no case like this one, so this counts as unchecked.", "Vertical affinities and the other thresholds have no check of their own."], "check_of_the_search": "120 of these molecules, of up to 25 atoms, were drawn at random and calculated again from other starts, with twice the search. Of 63 main-group ones, 59 kept their ionisation energies and adiabatic affinity within 0.05 eV (about 0.5% of an ionisation energy), and in 1 a value changed by over 0.2 eV or only one search found the ion. Of 57 with a transition metal, 54 kept their ionisation energies and adiabatic affinity within 0.05 eV (about 0.5% of an ionisation energy), and in none a value changed by over 0.2 eV or only one search found the ion.", "check_in_a_second_code": "Psi4 1.11 repeated ωB97M-V's single points for 56 small molecules drawn at random, from its own first guess and with no search for the electronic state. Of 99 adiabatic ionisation energies and affinities, 88 agree within 0.02 eV (about 0.2% of an ionisation energy, or 1% of an affinity), and 9 differ by over 0.1 eV. In 8 of those Psi4's total energies are the higher, as they would be if it stopped in a higher state. The median difference is 0.3 meV. ", "ionisation": {"vertical_ionisation_energy": {"eV": {"ωB97M-V": 8.05, "PBE0-D3(BJ)": 7.81, "r²SCAN-D4": 7.61, "B2GP-PLYP-D3(BJ)": 8.01}, "agreement": "They agree on its sign, and span 0.44 eV (5% of ωB97M-V's).", "of_which_eV": {"spin–orbit": 0.0}}, "adiabatic_ionisation_energy": {"eV": {"ωB97M-V": 7.5, "PBE0-D3(BJ)": 7.33, "r²SCAN-D4": 7.23, "B2GP-PLYP-D3(BJ)": 7.44}, "agreement": "They agree on its sign, and span 0.27 eV (4% of ωB97M-V's).", "of_which_eV": {"zero-point": 0.03, "spin–orbit": 0.01}}, "the_ion's_relaxation_from_the_neutral's_structure_in_ωB97M-V_eV": -0.59, "the_orbital_that_is_emptied_in_ωB97M-V": {"percent_on": {"N 2p": 73, "C 2p": 9, "Hf 5d": 6, "O 2p": 6}, "rms_radius_Å": 1.6, "without_that_electron_it_is_a": "doublet"}}, "attachment": {"adiabatic_electron_affinity": {"eV": {"ωB97M-V": -0.68, "PBE0-D3(BJ)": -0.53, "r²SCAN-D4": -0.46, "B2GP-PLYP-D3(BJ)": -0.64}, "agreement": "They agree on its sign, and span 0.22 eV (32% of ωB97M-V's).", "of_which_eV": {"zero-point": 0.05, "spin–orbit": -0.04}}, "anion's_vertical_detachment_energy": {"eV": {"ωB97M-V": 0.28, "PBE0-D3(BJ)": 0.41, "r²SCAN-D4": 0.45, "B2GP-PLYP-D3(BJ)": 0.31}, "agreement": "They agree on its sign, and span 0.17 eV (61% of ωB97M-V's).", "of_which_eV": {"spin–orbit": 0.0}}, "the_extra_electron's_orbital_in_the_relaxed_anion_in_ωB97M-V": {"percent_on": {"Hf 6s": 28, "Hf 5d": 26, "beyond the free atoms' filled and partly filled shells": 32}, "rms_radius_Å": 2.9, "without_that_electron_it_is_a": "singlet"}, "notes": ["At the neutral's structure, Hf(NHtBu)(OMe)3⁻ isn't bound in these calculations, so no vertical affinity is given.", "In ωB97M-V the anion lies above the neutral and a free electron, so it's at best metastable."]}, "breaking": {"a_threshold_is": "The least energy that an electron has to bring, for two parts at rest in their lowest forms. An ion can appear later than that, since no barrier or rate of breaking is calculated, and attachment happens only at the molecule's resonances, which aren't calculated either. A negative threshold means that the step gives out energy. To break a bond into neutrals or an ion pair, an electron usually has to excite the molecule first, which can take several eV more than the energy given. Only the breaks that are listed were calculated, and another, such as one within a ligand or the loss of H2 or HX, may need less.", "breaks": [{"parts": [{"species": "Hf(OMe)3", "name": "trimethoxohafnium", "spins": {"Hf(OMe)3": "doublet", "Hf(OMe)3⁺": "singlet", "Hf(OMe)3⁻": "singlet"}, "in_ωB97M-V_eV": {"adiabatic ionisation energy": 5.93, "adiabatic electron affinity": 0.34}}, {"species": "NHtBu", "name": "tert-butylaminyl radical", "spins": {"NHtBu": "doublet", "NHtBu⁺": "singlet", "NHtBu⁻": "singlet"}, "in_ωB97M-V_eV": {"adiabatic ionisation energy, to NHtBu⁺ (rearranged)": 4.91, "adiabatic electron affinity": 0.74}, "notes": ["NHtBu⁺ has 1 stretched or broken C–C bond (2.46 Å) and 1 new C–N contact at a bonding distance (1.47 Å).", "In the search's def2-SVP, the lowest form with the neutral's bonds is a triplet 4.4 eV higher, which may not be a minimum."]}], "thresholds": [{"bond dissociation energy at 0 K": "Hf(NHtBu)(OMe)3 → Hf(OMe)3 + NHtBu", "eV": {"ωB97M-V": 4.35, "PBE0-D3(BJ)": 4.15, "r²SCAN-D4": 4.06, "B2GP-PLYP-D3(BJ)": 4.38}, "agreement": "They agree on its sign, and span 0.32 eV (7% of ωB97M-V's).", "of_which_eV": {"zero-point": -0.09, "spin–orbit": 0.06}}, {"dissociative ionisation": "e⁻ + Hf(NHtBu)(OMe)3 → Hf(OMe)3⁺ + NHtBu + 2 e⁻", "eV": {"ωB97M-V": 10.29, "PBE0-D3(BJ)": 10.12, "r²SCAN-D4": 10.06, "B2GP-PLYP-D3(BJ)": 10.28}, "agreement": "They agree on its sign, and span 0.23 eV (2% of ωB97M-V's).", "of_which_eV": {"zero-point": -0.04, "spin–orbit": 0.02}, "dissociation_energy_of_Hf(NHtBu)(OMe)3⁺_into_these_in_ωB97M-V_eV": 2.79}, {"dissociative ionisation": "e⁻ + Hf(NHtBu)(OMe)3 → Hf(OMe)3 + NHtBu⁺ (rearranged) + 2 e⁻", "eV": {"ωB97M-V": 9.26, "PBE0-D3(BJ)": 9.1, "r²SCAN-D4": 9.1, "B2GP-PLYP-D3(BJ)": 9.29}, "agreement": "They agree on its sign, and span 0.19 eV (2% of ωB97M-V's).", "of_which_eV": {"zero-point": 0.03, "spin–orbit": 0.06}, "dissociation_energy_of_Hf(NHtBu)(OMe)3⁺_into_these_in_ωB97M-V_eV": 1.77}, {"dissociative attachment": "e⁻ + Hf(NHtBu)(OMe)3 → Hf(OMe)3⁻ + NHtBu", "eV": {"ωB97M-V": 4.02, "PBE0-D3(BJ)": 3.87, "r²SCAN-D4": 3.84, "B2GP-PLYP-D3(BJ)": 4.01}, "agreement": "They agree on its sign, and span 0.18 eV (4% of ωB97M-V's).", "of_which_eV": {"zero-point": -0.15, "spin–orbit": 0.07}, "dissociation_energy_of_Hf(NHtBu)(OMe)3⁻_into_these_in_ωB97M-V_eV": 3.34}, {"dissociative attachment": "e⁻ + Hf(NHtBu)(OMe)3 → Hf(OMe)3 + NHtBu⁻", "eV": {"ωB97M-V": 3.62, "PBE0-D3(BJ)": 3.55, "r²SCAN-D4": 3.43, "B2GP-PLYP-D3(BJ)": 3.65}, "agreement": "They agree on its sign, and span 0.22 eV (6% of ωB97M-V's).", "of_which_eV": {"zero-point": -0.14, "spin–orbit": 0.06}, "dissociation_energy_of_Hf(NHtBu)(OMe)3⁻_into_these_in_ωB97M-V_eV": 2.94}, {"ion pair": "e⁻ + Hf(NHtBu)(OMe)3 → Hf(OMe)3⁻ + NHtBu⁺ (rearranged) + e⁻", "eV": {"ωB97M-V": 8.93, "PBE0-D3(BJ)": 8.81, "r²SCAN-D4": 8.88, "B2GP-PLYP-D3(BJ)": 8.93}, "agreement": "They agree on its sign, and span 0.12 eV (1% of ωB97M-V's).", "of_which_eV": {"zero-point": -0.04, "spin–orbit": 0.07}}]}, {"parts": [{"species": "Hf(NHtBu)(OMe)2", "name": "(tert-butylamido)dimethoxohafnium", "spins": {"Hf(NHtBu)(OMe)2": "doublet", "Hf(NHtBu)(OMe)2⁺": "singlet", "Hf(NHtBu)(OMe)2⁻": "singlet"}, "in_ωB97M-V_eV": {"adiabatic ionisation energy, to Hf(NHtBu)(OMe)2⁺ (rearranged)": 5.5, "adiabatic electron affinity": 0.28}, "notes": ["Hf(NHtBu)(OMe)2⁺ has 1 new Hf–C contact at a bonding distance (2.52 Å).", "In the search's def2-SVP, the lowest form with the neutral's bonds is a triplet 2.3 eV higher, which may not be a minimum."]}, {"species": "OCH3", "name": "methoxy radical", "spins": {"OCH3": "doublet", "OCH3⁺": "singlet", "OCH3⁻": "singlet"}, "in_ωB97M-V_eV": {"adiabatic ionisation energy, to OCH3⁺ (rearranged)": 7.17, "adiabatic electron affinity": 1.46}, "notes": ["OCH3⁺ has 1 stretched or broken C–H bond (1.89 Å) and 1 new O–H contact at a bonding distance (0.98 Å).", "In the search's def2-SVP, the lowest form with the neutral's bonds is a triplet 3.5 eV higher, which may not be a minimum."]}], "thresholds": [{"bond dissociation energy at 0 K": "Hf(NHtBu)(OMe)3 → Hf(NHtBu)(OMe)2 + OCH3", "eV": {"ωB97M-V": 5.14, "PBE0-D3(BJ)": 4.91, "r²SCAN-D4": 4.88, "B2GP-PLYP-D3(BJ)": 5.21}, "agreement": "They agree on its sign, and span 0.33 eV (6% of ωB97M-V's).", "of_which_eV": {"zero-point": -0.13, "spin–orbit": 0.06}}, {"dissociative ionisation": "e⁻ + Hf(NHtBu)(OMe)3 → Hf(NHtBu)(OMe)2⁺ (rearranged) + OCH3 + 2 e⁻", "eV": {"ωB97M-V": 10.63, "PBE0-D3(BJ)": 10.43, "r²SCAN-D4": 10.43, "B2GP-PLYP-D3(BJ)": 10.67}, "agreement": "They agree on its sign, and span 0.24 eV (2% of ωB97M-V's).", "of_which_eV": {"zero-point": -0.09, "spin–orbit": 0.01}, "dissociation_energy_of_Hf(NHtBu)(OMe)3⁺_into_these_in_ωB97M-V_eV": 3.14}, {"dissociative ionisation": "e⁻ + Hf(NHtBu)(OMe)3 → Hf(NHtBu)(OMe)2 + OCH3⁺ (rearranged) + 2 e⁻", "eV": {"ωB97M-V": 12.31, "PBE0-D3(BJ)": 12.28, "r²SCAN-D4": 12.32, "B2GP-PLYP-D3(BJ)": 12.39}, "agreement": "They agree on its sign, and span 0.11 eV (1% of ωB97M-V's).", "of_which_eV": {"zero-point": -0.02, "spin–orbit": 0.06}, "dissociation_energy_of_Hf(NHtBu)(OMe)3⁺_into_these_in_ωB97M-V_eV": 4.81}, {"dissociative attachment": "e⁻ + Hf(NHtBu)(OMe)3 → Hf(NHtBu)(OMe)2⁻ + OCH3", "eV": {"ωB97M-V": 4.86, "PBE0-D3(BJ)": 4.69, "r²SCAN-D4": 4.71, "B2GP-PLYP-D3(BJ)": 4.89}, "agreement": "They agree on its sign, and span 0.20 eV (4% of ωB97M-V's).", "of_which_eV": {"zero-point": -0.18, "spin–orbit": 0.07}, "dissociation_energy_of_Hf(NHtBu)(OMe)3⁻_into_these_in_ωB97M-V_eV": 4.18}, {"dissociative attachment": "e⁻ + Hf(NHtBu)(OMe)3 → Hf(NHtBu)(OMe)2 + OCH3⁻", "eV": {"ωB97M-V": 3.67, "PBE0-D3(BJ)": 3.54, "r²SCAN-D4": 3.49, "B2GP-PLYP-D3(BJ)": 3.71}, "agreement": "They agree on its sign, and span 0.22 eV (6% of ωB97M-V's).", "of_which_eV": {"zero-point": -0.16, "spin–orbit": 0.06}, "dissociation_energy_of_Hf(NHtBu)(OMe)3⁻_into_these_in_ωB97M-V_eV": 2.99}, {"ion pair": "e⁻ + Hf(NHtBu)(OMe)3 → Hf(NHtBu)(OMe)2⁺ (rearranged) + OCH3⁻ + e⁻", "eV": {"ωB97M-V": 9.17, "PBE0-D3(BJ)": 9.05, "r²SCAN-D4": 9.04, "B2GP-PLYP-D3(BJ)": 9.17}, "agreement": "They agree on its sign, and span 0.13 eV (1% of ωB97M-V's).", "of_which_eV": {"zero-point": -0.12, "spin–orbit": 0.01}}]}], "notes": ["In ωB97M-V the lowest dissociative ionisation here is e⁻ + Hf(NHtBu)(OMe)3 → Hf(OMe)3 + NHtBu⁺ (rearranged) + 2 e⁻, at 9.26 eV. It's the lowest in the other methods too.", "Of the thresholds given, the lowest whose ion keeps its own bonds is e⁻ + Hf(NHtBu)(OMe)3 → Hf(OMe)3⁺ + NHtBu + 2 e⁻, at 10.29 eV.", "In ωB97M-V the lowest dissociative attachment here is e⁻ + Hf(NHtBu)(OMe)3 → Hf(OMe)3 + NHtBu⁻, at 3.62 eV. It's the lowest in the other methods too."]}, "structures": [{"species": "Hf(NHtBu)(OMe)3", "spin": "singlet", "in_ωB97X-D3(BJ)": {"parts": [{"part": "Hf", "count": 1, "Hirshfeld_charge_e": 0.81}, {"part": "NHtBu", "count": 1, "distances_Å": {"Hf–N": 2.052}, "Hirshfeld_charge_e": -0.15}, {"part": "OMe", "count": 2, "distances_Å": {"Hf–O": 1.939}, "Hirshfeld_charge_e": -0.23}, {"part": "OMe", "count": 1, "distances_Å": {"Hf–O": 1.929}, "Hirshfeld_charge_e": -0.21}], "angles_degrees": {"N–Hf–O": [104, 111], "O–Hf–O": [109, 111]}, "zero_point_energy_eV": 7.139, "atoms_Å": "Hf 0.000 0.000 0.000; C 2.387 -0.078 -2.099; C 2.286 1.395 -1.684; C 3.613 1.842 -1.052; C 1.979 2.256 -2.918; N 1.200 1.507 -0.708; H 2.607 -0.716 -1.226; H 1.443 -0.420 -2.556; H 3.189 -0.233 -2.836; H 4.449 1.763 -1.767; H 3.842 1.223 -0.171; H 3.547 2.892 -0.722; H 2.781 2.185 -3.672; H 1.032 1.935 -3.380; H 1.875 3.316 -2.632; H 1.086 2.464 -0.394; C -1.560 -1.339 -2.610; O -0.985 -0.827 -1.451; H -0.944 -1.103 -3.497; H -1.660 -2.438 -2.548; H -2.566 -0.913 -2.773; C 1.969 -2.250 1.447; O 1.058 -1.352 0.901; H 1.653 -3.293 1.264; H 2.059 -2.107 2.539; H 2.974 -2.117 1.004; C -2.158 1.272 2.159; O -1.190 0.887 1.232; H -2.097 2.357 2.353; H -3.173 1.048 1.787; H -2.019 0.744 3.119"}}, {"species": "Hf(NHtBu)(OMe)3⁺", "spin": "doublet", "⟨S²⟩_in_ωB97M-V": 0.75, "starts_relaxed": {"by the learned potential": 40, "by DFT": 2}, "in_ωB97X-D3(BJ)": {"parts": [{"part": "Hf", "count": 1, "Hirshfeld_charge_e": 0.91, "Hirshfeld_spin": 0.03}, {"part": "NHtBu", "count": 1, "distances_Å": {"Hf–N": 2.261}, "Hirshfeld_charge_e": 0.48, "Hirshfeld_spin": 0.94}, {"part": "OMe", "count": 3, "distances_Å": {"Hf–O": 1.902}, "Hirshfeld_charge_e": -0.13, "Hirshfeld_spin": 0.02}], "angles_degrees": {"N–Hf–O": [102, 106], "O–Hf–O": [114, 115]}, "zero_point_energy_eV": 7.165, "atoms_Å": "Hf 0.000 0.000 0.000; C 2.529 0.173 -2.078; C 2.356 1.635 -1.664; C 3.635 2.198 -1.009; C 1.939 2.517 -2.865; N 1.287 1.725 -0.692; H 2.810 -0.452 -1.216; H 1.604 -0.223 -2.529; H 3.325 0.079 -2.830; H 4.455 2.149 -1.741; H 3.921 1.605 -0.128; H 3.505 3.249 -0.710; H 2.738 2.473 -3.620; H 1.008 2.150 -3.321; H 1.805 3.567 -2.565; H 1.171 2.685 -0.358; C -1.635 -1.260 -2.579; O -0.871 -0.645 -1.562; H -1.098 -1.193 -3.538; H -1.800 -2.321 -2.339; H -2.609 -0.756 -2.678; C 1.895 -2.246 1.508; O 1.192 -1.226 0.830; H 1.401 -3.217 1.347; H 1.926 -2.032 2.587; H 2.925 -2.305 1.124; C -2.133 1.284 2.162; O -1.169 0.860 1.218; H -2.033 2.368 2.329; H -3.146 1.072 1.787; H -1.982 0.759 3.117"}}, {"species": "Hf(NHtBu)(OMe)3⁻", "spin": "doublet", "⟨S²⟩_in_ωB97M-V": 0.75, "starts_relaxed": {"by the learned potential": 40, "by DFT": 3}, "in_ωB97X-D3(BJ)": {"parts": [{"part": "Hf", "count": 1, "Hirshfeld_charge_e": 0.46, "Hirshfeld_spin": 0.68}, {"part": "NHtBu", "count": 1, "distances_Å": {"Hf–N": 2.083}, "Hirshfeld_charge_e": -0.33, "Hirshfeld_spin": 0.04}, {"part": "OMe", "count": 1, "distances_Å": {"Hf–O": 1.988}, "Hirshfeld_charge_e": -0.38, "Hirshfeld_spin": 0.12}, {"part": "OMe", "count": 1, "distances_Å": {"Hf–O": 1.996}, "Hirshfeld_charge_e": -0.34, "Hirshfeld_spin": 0.02}, {"part": "OMe", "count": 1, "distances_Å": {"Hf–O": 1.977}, "Hirshfeld_charge_e": -0.41, "Hirshfeld_spin": 0.13}], "angles_degrees": {"N–Hf–O": [93, 97, 114], "O–Hf–O": [94, 99, 158]}, "zero_point_energy_eV": 7.09, "atoms_Å": "Hf 0.000 0.000 0.000; C 2.988 2.482 -2.236; C 1.753 1.567 -2.269; C 0.699 2.167 -3.220; C 2.171 0.183 -2.793; N 1.206 1.425 -0.924; H 2.715 3.485 -1.864; H 3.755 2.063 -1.565; H 3.429 2.602 -3.241; H 1.080 2.264 -4.253; H 0.392 3.165 -2.864; H -0.194 1.525 -3.228; H 2.587 0.248 -3.814; H 2.930 -0.259 -2.127; H 1.301 -0.491 -2.812; H 1.470 2.199 -0.328; C -1.873 -0.926 -2.562; O -0.856 -0.684 -1.659; H -2.815 -0.424 -2.261; H -1.607 -0.560 -3.577; H -2.088 -2.011 -2.650; C 1.281 -2.813 -0.399; O 0.946 -1.715 0.386; H 0.632 -2.901 -1.293; H 1.187 -3.756 0.178; H 2.331 -2.752 -0.756; C -0.272 1.405 2.973; O 0.145 0.854 1.777; H 0.043 0.783 3.836; H 0.157 2.418 3.123; H -1.376 1.502 3.014"}}], "run_times": ["ωB97X-D3(BJ) relaxations of a neutral species, with its vibrations, and its single points in four functionals and with spin–orbit coupling, and its ions at that structure, its Hartree–Fock orbitals and its dipole in small fields, in PySCF, 2 runs (26 to 31 atoms): 2,371 to 2,464 s each on 16 vCPUs (AMD EPYC).", "search over the ions' shapes, conformers and spins, with the learned potential OrbMol-v2, 5 runs (5 to 31 atoms): 34 to 339 s each on 4 vCPUs (AMD EPYC, Intel Xeon).", "ωB97X-D3(BJ) relaxations of a cation, with its vibrations, and its single points in four functionals and with spin–orbit coupling, in PySCF, 2 runs (26 to 31 atoms): 1,374 to 2,558 s each on 16 vCPUs (AMD EPYC).", "ωB97X-D3(BJ) relaxations of an anion, with its vibrations, and its single points in four functionals and with spin–orbit coupling, in PySCF, 2 runs (26 to 31 atoms): 1,577 to 4,117 s each on 16 vCPUs (AMD EPYC, Intel Xeon).", "ωB97X-D3(BJ) relaxations of a neutral species, with its vibrations, and its single points in four functionals and with spin–orbit coupling, and its ions at that structure, its Hartree–Fock orbitals and its dipole in small fields, in PySCF (16 atoms): 1,121 s on 8 vCPUs (AMD EPYC).", "ωB97X-D3(BJ) relaxations of a cation, with its vibrations, and its single points in four functionals and with spin–orbit coupling, in PySCF (16 atoms): 555 s on 8 vCPUs (AMD EPYC).", "ωB97X-D3(BJ) relaxations of an anion, with its vibrations, and its single points in four functionals and with spin–orbit coupling, in PySCF (16 atoms): 1,238 s on 8 vCPUs (AMD EPYC).", "ωB97X-D3(BJ) relaxations of a neutral species, with its vibrations, and its single points in four functionals and with spin–orbit coupling, and its ions at that structure, its Hartree–Fock orbitals and its dipole in small fields, in PySCF, 2 runs (5 to 15 atoms): 64 to 925 s each on 4 vCPUs (AMD EPYC).", "ωB97X-D3(BJ) relaxations of a cation, with its vibrations, and its single points in four functionals and with spin–orbit coupling, in PySCF, 2 runs (5 to 15 atoms): 71 to 662 s each on 4 vCPUs (AMD EPYC).", "ωB97X-D3(BJ) relaxations of an anion, with its vibrations, and its single points in four functionals and with spin–orbit coupling, in PySCF, 2 runs (5 to 15 atoms): 70 to 408 s each on 4 vCPUs (AMD EPYC).", "search over shapes, conformers and spins, with the learned potential OrbMol-v2 (26 atoms): 66 s on 4 vCPUs (AMD EPYC)."]}